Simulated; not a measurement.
{"material": "amorphous Si₅₀Bi₃₉Hf₁₁ oxide", "nominal_atomic_percent": {"Bi": 13.9, "Hf": 3.92, "O": 64.35, "Si": 17.83}, "how_its_cells_were_made": "The learned potential PET-MAD-S 1.6 cooled 6 melts of about 101 atoms (starting temperature 3900 to 4300 K) at 85 to 95 K/ps, with its pressure corrected to DFT's, to 45% of their starting temperature, and then to 300 K in a few ps. VASP, in r²SCAN+rVV10 without spin, then relaxed each glass's atoms and volume at 0 K. Springs kept the hot anions from pairing. So fast a quench leaves more disorder than a real glass has, and the composition may really crystallise or unmix.", "cell": "Number 4 of 6. One cell's values scatter about the glass's.", "atoms_in_the_cell": {"Bi": 14, "Hf": 4, "O": 65, "Si": 18}, "structure": {"method": "A learned potential's quench, last relaxed in r²SCAN+rVV10 by our DFT code.", "cubic_cell_side_angstrom": 11.385, "positions_angstrom": {"Bi": [[10.91, 2.33, 0.79], [9.24, 0.25, 4.61], [2.2, 1.37, 7.96], [3.52, 11.36, 10.89], [1.27, 9.59, 5.94], [5.56, 7.12, 7.74], [5.77, 0.45, 7.56], [9.94, 8.24, 4.3], [3.0, 4.76, 7.03], [8.49, 0.68, 10.63], [9.66, 4.27, 4.23], [10.93, 3.89, 8.75], [8.26, 9.21, 8.13], [6.92, 8.1, 11.14]], "Hf": [[0.39, 10.65, 10.48], [5.95, 4.29, 11.25], [1.16, 10.1, 2.55], [2.37, 7.08, 3.07]], "O": [[11.12, 8.79, 10.23], [6.22, 8.04, 4.74], [5.51, 5.4, 9.17], [1.51, 8.0, 7.89], [10.71, 1.8, 4.85], [8.66, 9.77, 3.05], [10.52, 0.35, 0.29], [7.92, 3.13, 3.91], [4.89, 10.82, 2.18], [3.02, 3.82, 5.14], [7.89, 6.87, 7.5], [6.81, 1.15, 2.67], [11.05, 8.0, 6.25], [9.83, 2.7, 10.4], [4.25, 6.72, 3.75], [10.03, 11.3, 9.23], [6.91, 3.34, 1.3], [1.1, 8.38, 3.86], [3.04, 8.9, 2.17], [1.45, 5.65, 4.1], [7.27, 11.07, 9.02], [9.15, 2.01, 1.91], [11.08, 1.99, 7.8], [3.04, 4.43, 2.44], [10.8, 9.3, 1.75], [2.58, 10.58, 4.09], [2.25, 9.79, 9.71], [9.41, 4.42, 7.39], [5.64, 8.33, 2.18], [9.26, 5.19, 2.33], [0.82, 5.56, 6.95], [0.63, 0.67, 2.84], [4.2, 3.19, 0.24], [1.41, 6.86, 1.41], [11.08, 6.19, 10.95], [1.91, 3.48, 8.22], [4.65, 3.27, 7.65], [1.94, 1.36, 5.14], [1.04, 3.16, 3.44], [7.34, 5.81, 0.4], [6.51, 8.42, 9.09], [8.39, 9.91, 0.32], [4.47, 1.15, 4.05], [2.08, 7.07, 10.24], [4.23, 0.47, 8.94], [0.39, 10.96, 7.42], [6.35, 10.72, 4.46], [9.19, 0.27, 6.77], [4.62, 9.46, 0.04], [4.51, 5.62, 0.59], [6.87, 4.52, 7.1], [3.81, 11.34, 6.32], [1.53, 0.92, 9.96], [6.55, 3.18, 9.59], [10.58, 6.83, 8.54], [6.32, 9.67, 6.84], [8.79, 7.62, 10.15], [1.63, 10.64, 0.71], [10.93, 10.2, 4.61], [6.88, 6.22, 2.96], [1.94, 4.73, 0.05], [8.59, 5.72, 5.3], [8.43, 9.28, 5.54], [3.97, 8.08, 8.69], [8.69, 7.66, 1.6]], "Si": [[6.82, 9.42, 5.3], [9.19, 9.27, 1.61], [0.73, 1.69, 4.08], [5.92, 4.0, 8.33], [2.19, 4.24, 3.83], [7.69, 2.51, 2.43], [3.27, 0.42, 4.89], [0.3, 7.0, 7.38], [5.72, 7.24, 3.41], [3.39, 4.46, 0.83], [8.24, 5.42, 6.87], [8.07, 6.13, 1.83], [2.5, 8.26, 9.21], [1.28, 6.23, 11.35], [5.64, 0.28, 3.33], [10.36, 7.39, 10.06], [4.49, 9.34, 1.63], [10.46, 0.5, 7.73]]}}, "density": {"method": "The volume that VASP's r²SCAN+rVV10 gave after the learned potential's quench.", "known_error": "It was 4% from the measured density (root mean square) in 45 oxide glasses and dense films.", "g_per_cm3": 5.83}, "thermal_conductivity": {"method": "Calculated by the harmonic theory of Allen and Feldman, in r²SCAN+rVV10 without spin, by our plane-wave PAW DFT code. That relaxed the cell's atoms again at its volume, to 0.003 eV/Å, and found its force constants by perturbation theory, at 500 eV and Γ. They were interpolated to 4×4×4 wavevectors, with the long-ranged forces of the Born charges. A mode's diffusivity sums its couplings to the others by the heat flux, and we gave that sum's delta function a Gaussian's standard deviation of 1.2 meV, which is four spacings of the lower half of the modes. The modes have Bose–Einstein statistics, and the structure is frozen at every temperature. Anharmonicity, the long free paths of sound waves, any electrons' heat and a film's interfaces are left out.", "known_error": "It usually reads low, and it failed its check on films. For about 55 bulk oxide glasses at room temperature, it gave a median 0.8 of the measured value, and 0.65 to 1.1 for eight in ten. About a quarter of those were measured as diffusivities, which we multiplied by our own heat capacities. For 19 oxide and nitride films the median was 0.8 too, but that range was 0.5 to 1.6, and it predicted the changes between one laboratory's films no better than assuming none. In–Zn and In–Ga–Zn oxides read 0.45 to 0.75, and no oxide of Hf or Zr could be checked. Other temperatures are nearly unchecked, and the cold values can be much lower still, as Si₃N₄'s was at 100 K.", "at_300_k_w_per_m_k": 0.525, "along_x_y_and_z_at_300_k_w_per_m_k": [0.538, 0.507, 0.531], "by_temperature_w_per_m_k": {"100 K": 0.289, "150 K": 0.382, "200 K": 0.446, "250 K": 0.492, "300 K": 0.525, "400 K": 0.57, "500 K": 0.597, "600 K": 0.615}}, "dielectric_response": {"method": "Perturbation theory in r²SCAN+rVV10 by our DFT code, on a shifted 2×2×2 mesh, with the ions' part from the harmonic modes at Γ. One soft mode can dominate that part in a cell.", "known_error": "These weren't themselves checked against measurements. In 356 oxide cells both constants were a median 2% above those of a method in VASP, whose static constant erred by about 25% against measured oxides. That one was 1.6 to 1.8 times too high for five of nine films with much La or Zr, and only 0.4 to 0.6 of the four highest measured constants, those of Nb₂O₅, SrTa₂O₆, LaLuO₃ and a bismuth borate.", "electronic_dielectric_constant": 3.54, "static_dielectric_constant": 16.1, "mean_born_charges_e": {"Bi": 3.9, "Hf": 4.71, "O": -2.09, "Si": 3.46}}, "run_times": ["r²SCAN+rVV10 relaxation, perturbation theory with a field and Allen–Feldman sums in our DFT code (101 atoms): 614 s on 16 vCPUs (AMD EPYC)."]}